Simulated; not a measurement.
{"formula": "NaZnVF6", "space_group": "P-31c", "property": "band gap", "method": {"name": "HSE06, without phonons or spin–orbit coupling", "program": "dft", "known_error": "In our tests on 44 magnetic insulators of 3d metals, HSE06 missed the measured gap, mostly an edge of absorption, by 0.7 eV on average, and was usually too wide."}, "notes": ["The least direct gap is taken within one spin.", "Excitations within a partly filled d shell can absorb light far below this gap.", "The remaining notes are on the crystal's structure and ground state.", "r²SCAN+U can choose the wrong magnetic order, or give one to a crystal that really has none."], "caution": "The crystal's structure or ground state is in some doubt; see the notes after the results.", "structure": {"cell": {"a": 5.263, "c": 9.563}, "sites": [["Na", "2b", 0, 0, 0], ["Zn", "2c", "1/3", "2/3", 0.25], ["V", "2d", "2/3", "1/3", 0.25], ["F", "12i", 0.0126, 0.3639, 0.6403]], "relaxed_in": "r²SCAN+U (U = 1 eV on V)", "starting_structure": "a calculated one from the Alexandria database"}, "values": {"band_gap_eV": 3.67, "gap_type": "indirect", "valence_top_at": "M", "conduction_bottom_at": "Γ", "least_direct_gap_eV": 3.72, "least_direct_gap_at": "Γ", "sizes_of_the_largest_moments_within_atomic_spheres_μB": {"V": 1.56}}, "ground_state": {"method": "r²SCAN+U", "program": "dft", "energy_above_hull_meV_per_atom": 20, "band_gap_eV": 1.86, "magnetic_order": "ferromagnetic", "kind_of_order_is_decided_in_this_method": false}, "notes_on_the_results": {"notes": ["Both edges belong to the majority spin.", "The remaining notes are on the crystal's structure and ground state.", "The magnetic order is undecided, since the lowest states are too close to rank with confidence."]}, "run_times": {"this_property": ["HSE06 single point with band energies (18 atoms, 48 k-points, bands at 2 k-points, spin-polarised): 78 s on 16 vCPUs (Intel Xeon)."]}}